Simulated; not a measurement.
{"formula": "La2CrPdAs2O2", "space_group": "P-4m2", "property": "band gap", "method": {"name": "HSE06, without phonons or spin–orbit coupling", "program": "dft", "known_error": "In our tests HSE06 left no gap in two magnets that are measured to have one of about 1 eV or more."}, "notes": ["The calculation keeps the crystal's symmetry, so it could miss a gap that needs orbitals or charges to order, or atoms to pair.", "Spin–orbit coupling, which is left out, can open a gap in a partly filled 4d or 5d shell.", "The remaining notes are on the crystal's structure and ground state.", "r²SCAN can give a metal moments that are too large, or that the real one lacks, and can choose the wrong order."], "structure": {"cell": {"a": 4.11, "c": 8.869}, "sites": [["La", "2g", 0, 0.5, 0.364], ["Cr", "1a", 0, 0, 0], ["Pd", "1b", 0.5, 0.5, 0], ["As", "2g", 0, 0.5, 0.8384], ["O", "1c", 0.5, 0.5, 0.5], ["O", "1d", 0, 0, 0.5]], "relaxed_in": "r²SCAN", "starting_structure": "a calculated one from the Open Quantum Materials Database"}, "values": {"band_gap_eV": 0.0}, "ground_state": {"method": "r²SCAN", "program": "dft", "energy_above_hull_meV_per_atom": 0, "band_gap_eV": 0.0, "magnetic_order": "antiferromagnetic"}, "run_times": {"this_property": ["HSE06 single point with band energies (16 atoms, 50 k-points, bands at 8 k-points, spin-polarised): 76 s on 16 vCPUs (AMD EPYC).", "PBEsol+U single point, 2 runs (16 atoms, 16 k-points, spin-polarised): 10 s each on 4 vCPUs (AMD EPYC).", "PBEsol+U search for the lowest filling of the orbitals (16 atoms, 16 k-points, spin-polarised, light settings): 17 s on 4 vCPUs (AMD EPYC).", "HSE06 single point with band energies (16 atoms, 50 k-points, bands at 8 k-points, spin-polarised): 17 min on 16 vCPUs (AMD EPYC).", "Together these used 4.8 vCPU-hours."]}}